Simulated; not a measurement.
{"formula": "Tl3Ca2HgF9", "space_group": "P-3m1", "property": "spin–orbit splittings at the band edges", "method": {"name": "r²SCAN with spin–orbit coupling", "program": "dft", "known_error": "In our tests on 11 semiconductors with no atom heavier than tellurium, r²SCAN's split-off energies were typically 5% under the measured ones (in Carrier and Wei, arXiv:cond-mat/0403409), while its gaps are usually too narrow, and its spin splittings have had only one test against measurement (Sakano et al., arXiv:1205.3005)."}, "notes": ["The bands, and so the gap, were made self-consistent with spin–orbit coupling, with no atom moved.", "The crystal has an inversion, which with time reversal keeps every level twofold, so no band's spins are split.", "The remaining notes are on the crystal's structure and ground state.", "Without spin–orbit coupling, the gap in r²SCAN of a halide of Tl or Pb is typically about 10% too narrow.", "With spin–orbit coupling a gap in r²SCAN is usually too narrow, so it needn't be nearer the real one than the gap without."], "structure": {"cell": {"a": 6.331, "c": 7.741}, "sites": [["Tl", "1a", 0, 0, 0], ["Tl", "2d", "1/3", "2/3", 0.3597], ["Ca", "2d", "1/3", "2/3", 0.8417], ["Hg", "1b", 0, 0, 0.5], ["F", "3e", 0.5, 0, 0], ["F", "6i", 0.1727, 0.8273, 0.6643]], "relaxed_in": "r²SCAN", "starting_structure": "a calculated one from the Alexandria database"}, "values": {"r²SCAN_gap_without_the_coupling_eV": 4.04, "r²SCAN_gap_with_the_coupling_eV": 3.8, "valence_top_at": "A", "conduction_bottom_at": "L", "valence_spin_splitting_meV": 0, "valence_spin_splitting_coefficient_α_eV_Å": 0, "conduction_spin_splitting_meV": 0, "conduction_spin_splitting_coefficient_α_eV_Å": 0}, "ground_state": {"method": "r²SCAN", "program": "dft", "energy_above_hull_meV_per_atom": 54, "magnetic_order": "none"}, "notes_on_the_results": {"notes": ["Without the coupling, neither edge is a threefold level that lies clear of the other bands, so no split-off energy is given."]}, "run_times": {"this_property": ["r²SCAN+SOC single point with band energies (15 atoms, 36 k-points, with a search for the band edges over many further k-points): 19 s on 16 vCPUs (Intel Xeon)."]}}